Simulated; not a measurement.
{"formula": "InGaSeS", "space_group": "P-3m1", "property": "refractive index and optical absorption", "method": {"name": "r²SCAN+rVV10 by independent particles, moved to HSE06's gap, without excitons, local fields, phonons or spin–orbit coupling", "program": "dft", "known_error": "In our tests on 54 crystals with direct gaps over 1.2 eV, it missed the refractive index measured below the gap by 3% on average, while Abbe numbers were about a quarter too high, and absorption near the edge was often only half the measured."}, "notes": ["Local fields would lower the index and the absorption most for light polarised perpendicular to its layers. In our tests on four layered semiconductors, that index less the one within the layers was 0.2 to 0.6 too high, so a large birefringence may be half the real one, and a small one many times too small or of the wrong sign.", "The onsets share the error of HSE06's gap. In our tests on 150 semiconductors to which it gave 1 to 4 eV, HSE06 missed the measured gap by 0.3 eV on average, and was up to about 1 eV too narrow in ionic ones.", "The remaining notes are on the crystal's structure and ground state.", "The gap in r²SCAN+rVV10 is typically 20 to 30% too narrow, by our tests."], "caution": "Some of these results are doubtful; see the notes after them.", "structure": {"cell": {"a": 3.807, "c": 16.26}, "sites": [["In", "2d", "1/3", "2/3", 0.1681], ["Ga", "2d", "1/3", "2/3", 0.329], ["Se", "2d", "1/3", "2/3", 0.6008], ["S", "2d", "1/3", "2/3", 0.9059]], "relaxed_in": "r²SCAN+rVV10", "starting_structure": "a calculated one, made by putting other elements into a structure from the Materials Project or the Crystallography Open Database and relaxing it with the learned potential PET-OMat"}, "values": {"refractive_index_at_long_wavelengths": 2.62, "electronic_permittivity": 6.88, "refractive_index_at_589_nm": 2.85, "refractive_index_at_589_nm_by_polarisation": {"across c": 2.81, "along c": 2.93}, "birefringence_at_long_wavelengths": 0.044, "birefringence_at_589_nm": 0.128, "abbe_number": null, "onset_of_direct_absorption_at_1_per_μm_eV": 1.85, "onset_above_band_gap_eV": 0.15, "onset_of_direct_absorption_at_10_per_μm_eV": 3.28, "direct_absorption_at_589_nm_per_μm": 1.6, "efficiency_of_an_ideal_solar_cell_0.5_μm_thick_by_direct_absorption_percent": 22.1}, "ground_state": {"method": "r²SCAN+rVV10", "program": "dft", "energy_above_hull_meV_per_atom": 41, "magnetic_order": "none"}, "notes_on_the_results": {"notes": ["Every transition is moved up by 0.43 eV, which makes the least direct gap 1.70 eV, as in HSE06. That is also its band gap.", "The transition across r²SCAN+rVV10's least direct gap, at Γ, is allowed: its Kane energy 2|p|²/m is 2.73 eV, as a mean over polarisations (0.00 across c and 8.2 along c).", "Some polarisation reaches 1 per μm at 1.73 eV, and at 3.01 eV all of them do, a spread of 1.29 eV. By axis, it is first reached at 3.01 eV across c and 1.73 eV along c.", "Up to 9 eV, the mean ε₂, smoothed, has peaks of 13 at 5.1 eV and 8.2 at 7.6 eV.", "Light of 589 nm lies above the direct gap, so the index there is the real part of a complex one, which we haven't tested and which can change fast with the wavelength. The mean index rises by 0.1268 from 656 to 486 nm, for an Abbe number of 14.6, which doesn't count, since the crystal absorbs at or near those wavelengths.", "Sunlight (AM1.5G) offers 22.3 mA/cm² above the band gap of 1.70 eV, of which a film 500 nm thick on a mirror, with no reflection at its front, absorbs 17.2. With only the radiative loss of a perfect absorber with that gap, a film's efficiency would be 22.1%."]}, "run_times": {"this_property": ["HSE06 single point with band energies (8 atoms, 98 k-points, bands at 3 k-points): 14 s on 16 vCPUs (AMD EPYC).", "r²SCAN+rVV10 single point with independent-particle optics, 2 runs (8 atoms, 144 k-points): 21 s (1 k-point for the optics, 13 empty bands) and 2.8 min (38 empty bands) on 4 vCPUs (AMD EPYC).", "Together these used 16 vCPU-minutes."]}}